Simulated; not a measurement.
{"formula": "FrMnHP3O10", "space_group": "C2", "property": "Bader charges", "method": {"name": "r²SCAN+U (U = 1.7 eV on Mn), with Bader's analysis of the density", "program": "our DFT code", "known_error": "In our tests on over 100 crystals, our DFT code's and VASP's mean charges of an element differed by 0.01 e in the median, and by about 0.3 e at most, in perchlorates, where our DFT code's match a calculation with all the electrons."}, "notes": ["Sites are numbered by element in the order of the structure's list, and are given only where an element's atoms differ by 0.05 e or more.", "A Bader charge is not an oxidation state: in a salt it's usually smaller, and in an alloy it also counts how the atoms share the space.", "Our own script averages the atoms' charges, and gives any maximum of the density on a bond between two like atoms of a non-metal or metalloid to those atoms.", "The values leave out spin–orbit coupling.", "The remaining notes are on the crystal's structure and ground state.", "Nearly all the compounds of Fr from which the hull is built are copies of like elements' compounds, so a missing competing phase is likelier than usual.", "In our tests on oxides, the gap in r²SCAN with a U missed measured ones by 0.5 eV on average, and was about as often too wide as too narrow.", "r²SCAN+U can choose the wrong magnetic order, or give one to a crystal that really has none."], "structure": {"cell": {"a": 8.956, "b": 8.748, "c": 6.576, "beta": 113.01}, "sites": [["Fr", "2a", 0, 0, 0], ["Mn", "2b", 0, 0.3339, 0.5], ["H", "2b", 0, 0.7456, 0.5], ["P", "2a", 0, 0.4345, 0], ["P", "4c", 0.1765, 0.6159, 0.39], ["O", "4c", 0.0509, 0.7406, 0.357], ["O", "4c", 0.0648, 0.3478, 0.8571], ["O", "4c", 0.1419, 0.5483, 0.1473], ["O", "4c", 0.1502, 0.1699, 0.5247], ["O", "4c", 0.1637, 0.4855, 0.5363]], "relaxed_in": "r²SCAN+U (U = 1.7 eV on Mn)", "starting_structure": "a guess, made by putting other elements into another crystal's structure, with its cell estimated from like compounds, by learned potentials and a fit to DFT's volumes"}, "values": {"mean_charges_e": {"Fr": 0.95, "Mn": 1.99, "H": 0.67, "P": 3.88, "O": -1.52}, "charges_of_unlike_sites_e": {"O1": -1.51, "O2": -1.55, "O3": -1.61, "O4": -1.49, "O5": -1.47}, "mean_basin_volumes_Å3": {"Fr": 42.2, "Mn": 7.8, "H": 1.1, "P": 2.9, "O": 16.7}}, "ground_state": {"method": "r²SCAN+U", "program": "our DFT code", "energy_above_hull_meV_per_atom": 0, "magnetic_order": "antiferromagnetic"}, "notes_on_the_results": {"notes": ["The basins leave out 4% of the cell, where the density is under 0.001 electrons per bohr³."]}, "run_times": {"this_property": ["Our DFT code, r²SCAN+U single point with Bader charges (32 atoms, 96 k-points, spin-polarised): 2.0 min on 16 vCPUs (Intel Xeon)."]}}